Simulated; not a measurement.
{"formula": "Ba2SnSb2", "space_group": "Cmc2_1", "property": "lattice thermal conductivity", "of": {"temperature_K": 300}, "method": {"name": "the phonons' Boltzmann equation with three-phonon, four-phonon and isotope scattering, and wave-like tunnelling between branches, on forces from r²SCAN+rVV10", "program": "The DFT code, phono3py 4.13 and FourPhonon 1.3, with our own scripts for the force constants", "known_error": "In our test of r²SCAN near 300 K on 44 crystals that are bonded in three dimensions, it lay typically 13% above single crystals' measured values and 50% above polycrystals', and one in ten was off by a factor of 2."}, "notes": ["The crystal is taken as perfectly ordered, and any mixing of its elements on one kind of site, as in a solid solution, would usually lower the conductivity, and greatly if their masses differ widely.", "The conductivity is a mean over directions, for the perfect lattice as it is at 0 K, whether or not that survives to this temperature.", "The force constants were fitted to the forces in 142 randomly displaced supercells, without the long-range forces of Born charges, for which the crystal's gap in r²SCAN+rVV10 is too narrow.", "The strongest bonds set the cubic forces' share, which says little of a loosely held atom.", "The carriers' medians are weighted by the heat that each mode carries, and that of the free path needn't be the product of the other two. These medians follow whichever modes still carry the heat, so more scattering can raise them.", "Branches are counted from the lowest at each wavevector.", "The phonons' mesh has 810 wavevectors, and a listed mode's share of the heat is that of all its equivalent wavevectors together. The modes nearest Γ also stand for the longer waves that the mesh misses, so their shares, and those of the lowest frequencies, depend on the mesh.", "Tunnelling between branches is in the conductivity, and is left out of the shares of the heat and of the medians.", "An element's sites are numbered in the order in which the structure lists them.", "Wavevectors q are in the reciprocal axes of the conventional cell. After ≡ comes the shortest equivalent one.", "The values leave out spin–orbit coupling."], "caution": "The crystal's structure or ground state is in some doubt; see the notes after the results.", "structure": {"cell": {"a": 4.597, "b": 22.332, "c": 7.39}, "sites": [["Ba", "4a", 0, 0.033, 0], ["Ba", "4a", 0, 0.1961, 0.3163], ["Sn", "4a", 0, 0.3924, 0.2031], ["Sb", "4a", 0, 0.1843, 0.7979], ["Sb", "4a", 0, 0.4197, 0.8265]], "relaxed_in": "r²SCAN+rVV10", "starting_structure": "a calculated one from the Alexandria database"}, "values": {"conductivity_W_per_m_K": 1.1, "conductivity_by_axis_W_per_m_K": {"a": 1.6, "b": 0.85, "c": 0.92}, "isotopically_pure_conductivity_W_per_m_K": 1.1, "conductivity_in_100_nm_grains_W_per_m_K": 0.86, "conductivity_by_axis_within_one_100_nm_grain_W_per_m_K": {"a": 1.3, "b": 0.61, "c": 0.67}, "frequency_below_which_heat_is_carried_in_100_nm_grains_cm-1": {"50%": 36, "90%": 79}, "percent_of_heat_by_the_lowest_three_branches_in_100_nm_grains": 55, "lattice_thermal_diffusivity_mm2_per_s": 1.1, "isochoric_heat_capacity_MJ_per_m3_K": 1.07, "heat_carriers": {"median_free_path_nm": 19, "median_speed_km_per_s": 1.5, "median_lifetime_ps": 12, "percent_of_heat_capacity_that_carries_half_the_heat": 1.4}, "frequency_below_which_heat_is_carried_cm-1": {"50%": 30, "90%": 73}, "percent_of_heat_by_frequency_cm-1": {"0 to 10": 8, "10 to 20": 23, "20 to 30": 20, "30 to 40": 15, "40 to 50": 9, "50 to 60": 6, "60 to 70": 7, "70 to 80": 5, "80 to 90": 3, "over 90": 4}, "percent_of_heat_by_branch": {"1": 25, "2": 18, "3": 22, "4": 6, "5": 3, "6": 3, "7 to 30": 23}, "modes_that_carry_the_most_heat": [{"branch": 3, "at": "q = (1/15, 0, 0)", "equivalent_wavevectors": 2, "frequency_cm-1": 16, "speed_km_per_s": 3.2, "lifetime_ps": 61, "percent_of_heat": 3.0}, {"branch": 3, "at": "q = (0, 1/3, 1/9)", "equivalent_wavevectors": 4, "frequency_cm-1": 21, "speed_km_per_s": 2.8, "lifetime_ps": 37, "percent_of_heat": 2.5}, {"branch": 3, "at": "q = (0, 1/3, 0)", "equivalent_wavevectors": 2, "frequency_cm-1": 16, "speed_km_per_s": 3.1, "lifetime_ps": 49, "percent_of_heat": 2.3}, {"branch": 3, "at": "q = (1/15, 0, 1/9)", "equivalent_wavevectors": 4, "frequency_cm-1": 21, "speed_km_per_s": 3.0, "lifetime_ps": 31, "percent_of_heat": 2.3}, {"branch": 1, "at": "q = (0, 1/3, 0)", "equivalent_wavevectors": 2, "frequency_cm-1": 8, "speed_km_per_s": 1.6, "lifetime_ps": 170, "percent_of_heat": 2.1}, {"branch": 1, "at": "q = (0, 0, 1/9)", "equivalent_wavevectors": 2, "frequency_cm-1": 8, "speed_km_per_s": 1.5, "lifetime_ps": 180, "percent_of_heat": 2.1}, {"branch": 3, "at": "q = (1/15, 1/3, 1/9)", "equivalent_wavevectors": 8, "frequency_cm-1": 26, "speed_km_per_s": 2.9, "lifetime_ps": 15, "percent_of_heat": 1.9}, {"branch": 1, "at": "q = (1/15, 1/3, 1/9)", "equivalent_wavevectors": 8, "frequency_cm-1": 14, "speed_km_per_s": 1.6, "lifetime_ps": 43, "percent_of_heat": 1.6}], "heat_capacity_weighted_anharmonic_linewidth_percent_of_frequency": 2.1, "cubic_forces_at_classical_thermal_displacements_percent_of_harmonic": 21, "four_phonon_percent_of_heat_carrying_phonons_scattering": 6, "tunnelling_percent_of_conductivity": 8}, "ground_state": {"method": "r²SCAN+rVV10", "program": "dft", "energy_above_hull_meV_per_atom": 3, "magnetic_order": "none"}, "notes_on_the_results": {"notes": ["The conductivity would be 7% higher without four-phonon scattering, and 2% lower in the relaxation-time approximation.", "Our own correction for the longest sound waves, which phono3py's mesh samples poorly, gives 11% of the conductivity.", "The grains' walls are taken to scatter every phonon. The conductivity in grains includes 0.10 W/(m K) of tunnelling, which was calculated again with the walls' scattering added to the modes' widths. The values by axis within one grain include tunnelling.", "Tunnelling isn't calculated again for the mean values without four-phonon scattering and with one isotope of each element, but is held at 0.10 W/(m K).", "By the fitted force constants, the lowest optical mode at Γ is 36 cm⁻¹, moving the atoms mostly along c, with 49% of its kinetic energy on Sb (28% on Sb1 and 21% on Sb2), 26% on Sn and 25% on Ba (16% on Ba2); and the lowest mode of the waves that double the cell, at the zone-boundary point q = (1, 0, 0) ≡ (0, 1, 0), is 21 cm⁻¹, moving the atoms mostly along c, with 39% of its kinetic energy on Ba (30% on Ba1), 39% on Sb (23% on Sb2 and 16% on Sb1) and 22% on Sn. Under 40 cm⁻¹ the fit can be off by tens of cm⁻¹, and can hide a weak instability. A mode can be low because its atoms are heavy, so these shares needn't show which atom is held most loosely.", "A separate calculation of its harmonic spectrum, by frozen waves, found no imaginary mode at its own wavevectors.", "The remaining notes are on the crystal's structure and ground state.", "In r²SCAN+rVV10, a gap as narrow as this crystal's is often half the real one, or less."]}, "run_times": {"this_property": ["Drawing of randomly displaced supercells: 1 s on 4 vCPUs (AMD EPYC).", "r²SCAN+rVV10 single point, 146 runs: from 12 s (30 atoms, 18 k-points) to 2.0 min (50 atoms, 18 k-points) on 16 vCPUs, summing to 79 min.", "phono3py and FourPhonon, phonon Boltzmann transport with three-phonon scattering and randomly sampled four-phonon processes, after a fit of force constants to given forces (10 atoms, 810 three-phonon q-points): 3.5 min on 16 vCPUs (Intel Xeon).", "Together these used 22 vCPU-hours."]}}